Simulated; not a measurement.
{"material": "amorphous SiO₂/largely crystalline HfO₂ with an oxide layer of 50% C and 50% Dy", "family": "dipole layers between amorphous silica and largely crystalline hafnia", "design": {"dopant": "Dy", "codopant": "C", "share": 50}, "added_cations_1e14_per_cm2": {"C": 3.63, "Dy": 3.63}, "method": "Learned potentials made this structure. NEP89 quenched the two films, and PET-MAD relaxed them, and then, with every mass set to 25 u, melted the middle of the stack at 5000 K, held it at 3200 K for 4.5 ps, cooled it to 1400 K in 9 ps and then to 100 K, and relaxed it. r²SCAN in our DFT code at 500 eV (PAW, Γ point, dipole correction) then relaxed it for up to 12 steps, towards 0.12 eV/Å. Atoms tagged 0 stayed where the potentials put them, and those tagged 2 moved as one body. The undoped stacks' and crystalline oxides' values were calculated beforehand in our DFT code, with the same PAW files. A threshold shift is the vacuum step of a blank, which is the same stack with a layer of HfO₂, less this stack's. The learned potential is poor for open 4f shells, so it melted Y in place of Dy, and only the DFT relaxation tells the two apart. There Dy is trivalent, with its 4f electrons held in the core, so their levels are left out of the gap. In trials with C alone, no chain of bonds joined the silica to the hafnia in 12 of 16 cells. The shift of such a cell is that of two separate faces with the oxide between them, and not of a bonded gate stack. About half of the carbon was free CO₂.", "check_against_measurements": "This method missed its check: for six elements, differences between mean shifts were 0.32 V off, where 0.25 was allowed and predicting no change gives 0.44. That supports a large change's direction, and not its size. The other quantities are unchecked. No measured shift was compared for C. Measured with Dy alone, in other stacks: about −0.25 V from a 1 nm cap, of which an unknown share reached the interface (Van Elshocht et al., Journal of Vacuum Science and Technology B 27, 209, 2009).", "limits": "There is no silicon channel, gate metal or fixed charge, and the layer was put at the interface by hand. The potentials have no explicit long-range electrostatics. PET-MAD's energies favour large dipoles more than r²SCAN's do, so it probably exaggerates differences between layers. The slab's free faces can set its gap. The melt's height is fixed by an assumed volume for each oxide, which the added thickness mostly repeats.", "note": "This is one small glass. Its step scatters from glass to glass by 0.6 to 1.2 V, depending on the layer, so only the mean of many is a prediction. A state's shares are as our DFT code divides it among the atoms, and another division would give other shares.", "caution": "Some of these results are doubtful; see the notes after them.", "zero_of_the_shifts": "The blank only adds HfO₂ to HfO₂, which should shift nothing, yet its vacuum step lies 0.26 ± 0.05 V from that of the stack with no layer, for an unknown cause. So the zero of these shifts is unsure by about that much, and those from the blank were mostly more negative than the measured ones.", "threshold_shift_of_all_cells_V": {"mean": -0.302, "standard_error": 0.087, "cells": 124, "mean_from_the_stack_with_no_layer": -0.033}, "r2SCAN": {"vacuum_step_hafnia_less_silica_eV": -0.546, "slab_gap_eV": 4.026, "highest_filled_state_shares": {"Si": 0.0, "O": 0.95, "Hf": 0.05, "C": 0.0, "Dy": 0.0}, "lowest_empty_state_shares": {"Si": 0.0, "O": 0.43, "Hf": 0.52, "C": 0.05, "Dy": 0.01}, "threshold_shift_V": -1.386, "largest_force_left_eV_per_angstrom": 0.293, "dopants": {"C": {"effective_coordination_number": 2.22, "oxygen_bond_angstrom": 1.19, "share_of_its_oxygens_on_Si": 0.0, "share_of_its_oxygens_on_Hf": 0.33}, "Dy": {"effective_coordination_number": 5.26, "oxygen_bond_angstrom": 2.257, "share_of_its_oxygens_on_Si": 0.32, "share_of_its_oxygens_on_Hf": 0.63}}, "Si_O_Si_bridges": 45, "oxygens_on_one_Si": 6, "O_O_bonds": 0}, "structure_from_the_learned_potentials": {"cell_angstrom": [10.5, 10.5, 30.0], "elements": "Si O O O O Si Si O O O Si O Si O O Si Si O Si Si O O O O O O O Si O O Si O O O O O O O Si O Si Si O O Si O Si O O O O Si O O O O Si O O O Si O O Si O O Si O O Si Si Si O Hf Hf O O O O O O O O Hf O Hf O O O O O Hf O Hf O Hf O O O O O Hf Hf O O Hf Hf O O O O O Hf Hf O O O O Hf Hf O O O O Hf Hf O O O O Hf Hf O O Hf Hf O Hf Hf O O O Hf O O C Dy O O Dy O O C O O O O Dy C O O O O Dy O C", "tags": "0000010110110111001010101011001011000011011001010110110111100001101001002212221211111122212121211221211122121112221111221221121112222221122122111111111111111111111111", "positions_angstrom": [[2.89, 8.423, 5.993], [7.888, 6.806, 6.341], [8.286, 2.009, 7.32], [9.665, 8.575, 5.845], [4.387, 8.602, 5.418], [8.842, 2.843, 11.632], [6.776, 9.222, 8.875], [4.169, 3.574, 9.905], [0.388, 5.054, 13.276], [8.072, 8.752, 8.011], [0.559, 0.071, 12.793], [10.328, 5.643, 10.764], [1.938, 3.24, 7.06], [7.127, 0.098, 9.686], [8.52, 6.146, 13.949], [8.849, 5.365, 10.124], [1.843, 8.073, 8.534], [3.144, 2.26, 6.58], [7.345, 7.704, 11.415], [1.388, 6.0, 6.535], [5.859, 2.038, 10.793], [4.971, 0.527, 5.828], [1.237, 9.033, 12.793], [1.742, 9.541, 5.636], [8.316, 3.876, 10.526], [8.966, 5.626, 8.529], [8.56, 8.457, 12.087], [9.409, 4.821, 13.963], [0.643, 9.047, 7.993], [0.4, 2.81, 6.756], [0.524, 1.406, 10.29], [2.182, 4.626, 6.297], [3.75, 8.735, 12.127], [8.838, 3.469, 13.153], [7.006, 9.18, 5.583], [5.868, 2.868, 6.272], [1.496, 6.551, 8.066], [10.315, 5.756, 6.237], [2.255, 8.242, 11.743], [6.491, 8.228, 10.105], [8.16, 8.385, 6.416], [6.76, 0.743, 11.122], [8.076, 1.43, 11.787], [10.125, 0.452, 6.365], [8.85, 5.644, 6.906], [2.126, 1.739, 10.351], [0.329, 9.528, 6.455], [2.043, 8.34, 10.124], [4.987, 1.571, 8.332], [10.354, 2.616, 11.145], [1.953, 6.693, 12.106], [9.874, 1.693, 7.337], [0.252, 0.102, 11.18], [5.956, 10.274, 12.144], [2.157, 7.042, 5.558], [7.748, 6.23, 10.905], [5.18, 9.022, 12.848], [2.062, 4.279, 11.242], [6.145, 7.665, 12.614], [5.635, 9.435, 7.748], [4.702, 1.822, 6.739], [6.578, 3.609, 8.634], [3.113, 8.473, 7.61], [1.038, 5.391, 11.808], [1.233, 1.362, 13.437], [1.97, 3.516, 8.645], [2.598, 3.28, 10.09], [10.328, 1.296, 8.822], [8.047, 4.34, 6.442], [5.438, 2.714, 9.402], [7.188, 3.207, 7.164], [5.518, 9.542, 6.134], [3.531, 2.045, 22.755], [0.03, 0.575, 24.148], [8.588, 7.963, 17.411], [7.026, 2.045, 22.759], [5.275, 4.532, 24.524], [5.281, 6.974, 24.575], [0.174, 0.895, 16.73], [5.282, 9.782, 24.521], [4.964, 0.475, 20.121], [6.865, 3.557, 18.5], [8.743, 8.961, 20.9], [3.468, 9.614, 20.234], [4.488, 6.19, 10.65], [0.032, 3.314, 20.336], [0.027, 4.573, 22.567], [0.025, 7.296, 22.762], [0.035, 9.824, 22.563], [5.531, 5.642, 20.337], [1.783, 9.779, 24.519], [3.685, 4.372, 20.251], [3.528, 4.574, 22.569], [1.041, 9.684, 17.158], [0.028, 2.048, 22.761], [6.981, 4.37, 20.453], [1.927, 3.341, 20.895], [3.528, 7.294, 22.765], [8.776, 4.532, 24.523], [7.899, 6.084, 16.849], [7.033, 7.292, 22.756], [8.383, 4.105, 17.228], [4.524, 9.458, 16.487], [9.942, 7.157, 18.875], [1.782, 1.721, 24.571], [3.531, 0.575, 24.146], [5.462, 1.874, 18.759], [8.774, 6.977, 24.582], [8.312, 2.173, 16.567], [3.943, 3.096, 18.733], [9.805, 3.285, 18.4], [3.534, 9.819, 22.564], [7.029, 5.826, 24.152], [8.777, 3.162, 23.05], [5.438, 3.135, 20.882], [0.126, 5.368, 19.957], [3.094, 4.994, 15.355], [9.594, 4.186, 15.441], [7.027, 0.577, 24.15], [8.778, 8.412, 23.047], [10.276, 1.239, 19.999], [1.776, 4.529, 24.523], [8.782, 9.785, 24.515], [5.192, 8.503, 20.82], [9.145, 1.227, 18.203], [1.778, 8.41, 23.047], [1.737, 8.699, 20.991], [3.237, 5.894, 19.192], [10.391, 8.262, 16.284], [5.276, 1.726, 24.577], [5.277, 3.165, 23.05], [5.281, 8.41, 23.048], [1.772, 6.971, 24.577], [7.029, 9.822, 22.566], [0.024, 5.825, 24.153], [6.886, 9.659, 20.295], [1.714, 10.103, 19.019], [1.779, 3.163, 23.047], [3.525, 5.824, 24.155], [5.187, 7.487, 16.589], [8.776, 1.725, 24.577], [7.03, 4.57, 22.568], [0.075, 9.739, 20.369], [8.678, 3.29, 21.003], [4.894, 2.584, 14.465], [4.689, 5.621, 11.631], [9.504, 8.28, 14.088], [7.421, 0.829, 19.219], [1.718, 3.18, 15.759], [10.157, 1.908, 14.915], [9.612, 9.701, 18.403], [7.862, 8.487, 15.57], [9.695, 6.056, 19.464], [6.239, 4.298, 15.255], [5.118, 9.101, 14.448], [5.198, 0.706, 17.169], [9.769, 10.421, 13.812], [6.502, 6.96, 15.017], [5.56, 3.434, 14.846], [2.648, 9.676, 16.063], [7.05, 8.453, 18.687], [8.459, 5.628, 19.472], [4.894, 5.065, 12.635], [5.017, 7.045, 18.776], [3.981, 8.925, 18.445], [2.399, 4.096, 15.555]]}, "structure_after_r2SCAN": {"cell_angstrom": [10.5, 10.5, 30.0], "elements": "Si O O O O Si Si O O O Si O Si O O Si Si O Si Si O O O O O O O Si O O Si O O O O O O O Si O Si Si O O Si O Si O O O O Si O O O O Si O O O Si O O Si O O Si O O Si Si Si O Hf Hf O O O O O O O O Hf O Hf O O O O O Hf O Hf O Hf O O O O O Hf Hf O O Hf Hf O O O O O Hf Hf O O O O Hf Hf O O O O Hf Hf O O O O Hf Hf O O Hf Hf O Hf Hf O O O Hf O O C Dy O O Dy O O C O O O O Dy C O O O O Dy O C", "tags": "0000010110110111001010101011001011000011011001010110110111100001101001002212221211111122212121211221211122121112221111221221121112222221122122111111111111111111111111", "positions_angstrom": [[2.89, 8.423, 5.993], [7.888, 6.806, 6.341], [8.286, 2.009, 7.32], [9.665, 8.575, 5.845], [4.387, 8.602, 5.418], [8.95, 2.717, 11.579], [6.776, 9.222, 8.875], [4.202, 3.537, 9.887], [0.544, 4.868, 13.237], [8.072, 8.752, 8.011], [0.67, -0.094, 12.701], [10.376, 5.554, 10.766], [1.938, 3.24, 7.06], [7.142, 0.087, 9.644], [8.663, 5.922, 13.76], [8.906, 5.271, 10.106], [1.843, 8.073, 8.534], [3.144, 2.26, 6.58], [7.384, 7.596, 11.272], [1.388, 6.0, 6.535], [5.92, 2.019, 10.794], [4.971, 0.527, 5.828], [1.331, 8.878, 12.721], [1.742, 9.541, 5.636], [8.446, 3.747, 10.452], [8.966, 5.626, 8.529], [8.635, 8.362, 11.832], [9.571, 4.623, 13.897], [0.643, 9.047, 7.993], [0.4, 2.81, 6.756], [0.607, 1.301, 10.246], [2.182, 4.626, 6.297], [3.854, 8.586, 11.961], [8.941, 3.312, 13.092], [7.006, 9.18, 5.583], [5.868, 2.868, 6.272], [1.496, 6.551, 8.066], [10.315, 5.756, 6.237], [2.339, 8.108, 11.688], [6.473, 8.147, 10.022], [8.16, 8.385, 6.416], [6.806, 0.704, 11.092], [8.157, 1.323, 11.721], [10.125, 0.452, 6.365], [8.85, 5.644, 6.906], [2.21, 1.635, 10.239], [0.329, 9.528, 6.455], [2.063, 8.282, 10.1], [4.987, 1.571, 8.332], [10.475, 2.485, 11.155], [2.057, 6.558, 12.025], [9.874, 1.693, 7.337], [0.37, -0.036, 11.083], [6.009, 10.183, 12.042], [2.157, 7.042, 5.558], [7.733, 6.083, 10.839], [5.257, 8.906, 12.712], [2.13, 4.147, 11.228], [6.244, 7.564, 12.504], [5.635, 9.435, 7.748], [4.702, 1.822, 6.739], [6.578, 3.609, 8.634], [3.113, 8.473, 7.61], [1.12, 5.267, 11.773], [1.399, 1.161, 13.345], [1.97, 3.516, 8.645], [2.646, 3.194, 10.05], [10.328, 1.296, 8.822], [8.047, 4.34, 6.442], [5.473, 2.689, 9.406], [7.188, 3.207, 7.164], [5.518, 9.542, 6.134], [3.522, 1.364, 22.338], [0.021, -0.106, 23.731], [8.563, 7.478, 17.077], [7.017, 1.363, 22.342], [5.266, 3.851, 24.108], [5.272, 6.292, 24.159], [0.207, 0.377, 16.482], [5.273, 9.1, 24.104], [4.968, -0.161, 19.778], [6.856, 2.95, 18.132], [8.727, 8.305, 20.49], [3.439, 9.002, 19.886], [4.633, 5.939, 10.847], [0.03, 2.702, 19.974], [0.018, 3.891, 22.151], [0.016, 6.615, 22.346], [0.026, 9.142, 22.147], [5.524, 5.024, 19.91], [1.774, 9.098, 24.102], [3.669, 3.774, 19.837], [3.519, 3.892, 22.152], [1.058, 9.152, 16.848], [0.019, 1.366, 22.345], [6.978, 3.766, 20.066], [1.936, 2.695, 20.483], [3.519, 6.612, 22.348], [8.767, 3.851, 24.106], [7.791, 5.632, 16.496], [7.024, 6.611, 22.34], [8.376, 3.663, 16.966], [4.474, 8.964, 16.195], [9.95, 6.541, 18.451], [1.773, 1.039, 24.154], [3.522, -0.107, 23.729], [5.465, 1.296, 18.464], [8.765, 6.295, 24.166], [8.412, 1.744, 16.205], [3.923, 2.502, 18.33], [9.839, 2.71, 18.059], [3.525, 9.137, 22.147], [7.02, 5.145, 23.735], [8.768, 2.481, 22.633], [5.454, 2.498, 20.461], [0.145, 4.794, 19.6], [3.729, 4.067, 15.718], [9.764, 3.954, 15.357], [7.018, -0.104, 23.734], [8.769, 7.731, 22.63], [10.246, 0.636, 19.643], [1.767, 3.847, 24.107], [8.773, 9.104, 24.099], [5.178, 7.857, 20.413], [9.131, 0.693, 17.858], [1.769, 7.728, 22.63], [1.708, 8.032, 20.577], [3.217, 5.264, 18.746], [10.376, 7.787, 15.929], [5.267, 1.044, 24.161], [5.268, 2.483, 22.633], [5.272, 7.729, 22.632], [1.763, 6.29, 24.16], [7.02, 9.141, 22.15], [0.015, 5.143, 23.736], [6.848, 9.064, 19.929], [1.714, 9.576, 18.707], [1.77, 2.481, 22.631], [3.516, 5.143, 23.738], [5.124, 6.984, 16.172], [8.767, 1.044, 24.16], [7.02, 3.889, 22.152], [0.05, 9.128, 20.002], [8.653, 2.654, 20.594], [5.468, 1.865, 14.118], [4.859, 5.507, 11.885], [9.47, 8.123, 13.883], [7.412, 0.235, 18.856], [1.899, 2.665, 16.003], [10.346, 1.694, 14.845], [9.593, 9.137, 18.05], [7.806, 8.1, 15.303], [9.741, 5.429, 19.019], [6.571, 3.689, 15.043], [5.13, 9.006, 14.273], [5.192, 0.171, 16.879], [9.853, 10.276, 13.668], [6.553, 6.434, 14.736], [6.019, 2.755, 14.583], [2.61, 9.2, 15.707], [6.997, 7.889, 18.306], [8.516, 4.907, 18.919], [5.093, 5.071, 12.951], [4.986, 6.453, 18.355], [3.897, 8.304, 18.093], [2.826, 3.363, 15.892]]}, "notes_on_the_results": {"known_limit": "Where our DFT code holds a lanthanide's 4f shell in the core, it uses pslibrary's PAW files with an added f projector. That projector was set by agreement with VASP, so a repeat in VASP isn't wholly independent. "}, "run_times": ["melt and quench of 2 cells with the learned potential PET-MAD, 64 runs (166 atoms): 3,417 to 6,874 s each on 4 vCPUs (AMD EPYC, Intel Xeon).", "r²SCAN relaxation in our DFT code, 124 runs (166 atoms): 164 to 922 s each on 16 vCPUs (AMD EPYC, Intel Xeon).", "HSE06 single point in our DFT code, 4 runs (166 atoms): 474 to 797 s each on 16 vCPUs (AMD EPYC, Intel Xeon)."]}